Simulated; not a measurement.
{"formula": "SrScSi", "space_group": "P4/nmm", "property": "a calculation that gave no result", "of": {"calculation": "magnetocrystalline anisotropy", "settings": {"functional": "r2SCAN", "self-consistent": false}}, "method": {"name": "magnetocrystalline anisotropy, for the crystal as relaxed in r²SCAN", "program": "dft"}, "notes": ["The remaining notes are on the crystal's structure and ground state.", "r²SCAN can give a metal moments that are too large, or that the real one lacks, and can choose the wrong order."], "caution": "The crystal's structure or ground state is in some doubt; see the notes after the results.", "structure": {"origin_choice": 2, "cell": {"a": 4.53, "c": 7.961}, "sites": [["Sr", "2c", 0.25, 0.25, 0.3503], ["Sc", "2a", 0.75, 0.25, 0], ["Si", "2c", 0.25, 0.25, 0.7848]], "relaxed_in": "r²SCAN", "starting_structure": "a calculated one from the Alexandria database"}, "ground_state": {"method": "r²SCAN", "program": "dft", "energy_above_hull_meV_per_atom": 47, "magnetic_order": "antiferromagnetic", "kind_of_order_is_decided_in_this_method": false}, "notes_on_the_results": {"notes": ["The anisotropy is not settled, since the spins' response to spin–orbit coupling could not be solved.", "The remaining notes are on the crystal's structure and ground state.", "The magnetic order is undecided, since the lowest states are too close to rank with confidence."]}, "run_times": {"this_calculation": ["r²SCAN single point with force-theorem magnetic anisotropy, stopped by an error (12 atoms, 128 k-points, spin-polarised): 24 s on 16 vCPUs (AMD EPYC)."]}}